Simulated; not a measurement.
{"formula": "Ti2Ta3Al3", "space_group": "Pmmm", "property": "Bader charges", "method": {"name": "r²SCAN, with Bader's analysis of the density", "program": "our DFT code", "known_error": "In our tests on over 100 crystals, our DFT code's and VASP's mean charges of an element differed by 0.01 e in the median, and by about 0.3 e at most, in perchlorates, where our DFT code's match a calculation with all the electrons."}, "notes": ["Sites are numbered by element in the order of the structure's list, and are given only where an element's atoms differ by 0.05 e or more.", "A Bader charge is not an oxidation state: in a salt it's usually smaller, and in an alloy it also counts how the atoms share the space.", "Our own script averages the atoms' charges, and gives any maximum of the density on a bond between two like atoms of a non-metal or metalloid to those atoms.", "Electrons between the atoms, as in an electride, count as an atom's unless the density has a maximum there.", "The values leave out spin–orbit coupling."], "structure": {"cell": {"a": 3.797, "b": 4.161, "c": 8.459}, "sites": [["Ti", "2q", 0, 0, 0.2532], ["Ta", "1e", 0, 0.5, 0], ["Ta", "2t", 0.5, 0.5, 0.2513], ["Al", "1b", 0.5, 0, 0], ["Al", "1d", 0.5, 0, 0.5], ["Al", "1g", 0, 0.5, 0.5]], "relaxed_in": "r²SCAN", "starting_structure": "a calculated one from the Alexandria database"}, "values": {"mean_charges_e": {"Ti": 1.03, "Ta": -0.48, "Al": -0.21}, "charges_of_unlike_sites_e": {"Al1": 0.03, "Al2": -0.46, "Al3": -0.2}, "mean_basin_volumes_Å3": {"Ti": 11.3, "Ta": 21.0, "Al": 16.0}}, "ground_state": {"method": "r²SCAN", "program": "our DFT code", "energy_above_hull_meV_per_atom": 78, "magnetic_order": "none"}, "run_times": {"this_property": ["Our DFT code, r²SCAN single point with Bader charges (8 atoms, 648 k-points): 88 s on 4 vCPUs (AMD EPYC)."]}}